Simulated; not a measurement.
{"formula": "Tl2TcBr2F4", "space_group": "C2/m", "property": "relaxed structure and formation energy", "method": {"name": "r²SCAN+rVV10", "program": "our DFT code", "known_error": "On layered crystals in our tests, it missed measured formation enthalpies by 0.08 eV per atom and volumes by 1.9% on average; but in 131 F-rich crystals, r²SCAN+rVV10, mostly without a U, made every volume smaller than the measured one, by 6% on average. Its competing phases and elements may have used any of our builds. Put on one zero, their energies agreed within 0.13 meV per atom in nine of ten, but about one magnetic run in fifty ended in another state."}, "notes": ["The values with spin–orbit coupling rest on a further run, with no atom moved and the spins started along c. All the others leave it out. In our tests on six compounds, our DFT code and VASP differed by 0.01 eV per atom on average in the coupling's effect on the formation energy.", "The hull is built from a list of measured and predicted phases of these elements, in the same method. Most of those were relaxed by a learned potential and then loosely by DFT, which in a few left the potential's cell as it was.", "In our tests the cohesive energies of 22 transition metals missed by 0.4 eV per atom on average, and a compound carries its elements' errors in proportion.", "Without spin–orbit coupling, which lowers free atoms of Tl, Pb, Bi and Po, the cohesive energy is too high.", "The density takes Tc's mass number as 98.", "The formation energy is relative to hcp Tl, hcp Tc, solid Br₂ and F₂ molecules.", "Our list of phases has no other structure of this formula, so none was compared.", "Technetium has no stable isotope, so this crystal is radioactive.", "Its gap is called direct or indirect in the zone of the magnetic cell, which is twice as large as the crystal's primitive cell and folds its bands.", "Without a U, the gap in r²SCAN+rVV10 of a compound with moments on an open d shell can be several times too narrow.", "r²SCAN+rVV10 can choose the wrong magnetic order, or give one to a crystal that really has none."], "values": {"formation_energy_eV_per_atom": -1.79, "energy_above_hull_meV_per_atom": 46, "cohesive_energy_eV_per_atom": 3.77, "band_gap_eV": 2.04, "gap_is_direct": false, "least_direct_gap_eV": 2.13, "density_g_per_cm3": 6.51, "volume_Å3_per_atom": 21.04, "magnetic_order": "antiferromagnetic", "kind_of_order_is_decided_in_this_method": true, "net_moment_μB_per_formula_unit": 0.0, "formation_energy_with_spin_orbit_eV_per_atom": -1.747, "band_gap_with_spin_orbit_eV": 1.96, "dimensions_of_bonding": 2, "is_polar": false, "nearest_neighbours_Å": {"Tc–F": 1.94, "Tc–Br": 2.53, "Tl–F": 2.81}, "neighbours": {"Tl": "6 F (2 at 2.81, 2 at 3.00 and 2 at 3.36 Å) and 4 Br (2 at 3.29, 1 at 3.32 and 1 at 3.34 Å)", "Tc": "4 F at 1.94 Å and 2 Br at 2.53 Å [TcF₄Br₂ octahedron, angles 85 to 95°]", "Br": "1 Tc at 2.53 Å and 4 Tl (2 at 3.29, 1 at 3.32 and 1 at 3.34 Å)", "F": "1 Tc at 1.94 Å and 3 Tl (1 at 2.81, 1 at 3.00 and 1 at 3.36 Å)"}, "shortest_distances_of_other_pairs_Å": {"Tl–Tl": 3.52, "Tl–Tc": 3.86}, "lowest_mixture_of_other_formulas": [{"formula": "Tl2TcF6", "space_group": "P-3m1", "share_of_atoms": 0.667, "formation_energy_eV_per_atom": -2.346, "structure_is_from": "OQMD"}, {"formula": "Tl2TcBr6", "space_group": "Fm-3m", "share_of_atoms": 0.333, "formation_energy_eV_per_atom": -0.815, "structure_is_from": "OQMD"}], "energy_above_that_mixture_meV_per_atom": 46}, "structure": {"cell": {"a": 11.859, "b": 6.354, "c": 5.029, "beta": 92.55}, "sites": [["Tl", "4i", 0.373, 0, 0.3052], ["Tc", "2a", 0, 0, 0], ["Br", "4i", 0.1892, 0, 0.7882], ["F", "8j", 0.0551, 0.2252, 0.2326]], "relaxed_in": "r²SCAN+rVV10", "before_relaxation": {"source": "a calculated one from the Alexandria database", "space_group": "C2/m", "cell": {"a": 12.597, "b": 6.306, "c": 5.442, "beta": 91.73}, "sites": [["Tl", "4i", 0.3684, 0, 0.3464], ["Tc", "2a", 0, 0, 0], ["Br", "4i", 0.1879, 0, 0.8396], ["F", "8j", 0.0406, 0.228, 0.2321]]}}, "notes_on_the_results": {"notes": ["DFT reaches this structure both by itself and after a learned potential has taken the relaxation's first steps. No distortion of lower symmetry was looked for, except any that an order of spins or orbitals brings, so the crystal may be unstable against one.", "Through its 4 Br and 6 F, Tl shares faces with 4 Tl and 2 Tc, edges with 4 Tl, and corners with 2 Tl and 4 Tc. Through its 2 Br and 4 F, Tc shares faces with 4 Tl, and corners with 8 Tl.", "The strongest bonds, judged by their lengths, form layers, and the shortest contact between those is Tl–Br at 3.32 Å."]}, "run_times": {"relaxation_and_ground_state": ["The learned potential PET-MAD, first guess at the structure, which DFT may not use (9 atoms): 16 s on 4 vCPUs (AMD EPYC).", "Our DFT code, r²SCAN+rVV10 single point, 9 runs: from 9 s (9 atoms, 48 k-points, light settings) to 18 s (18 atoms, 24 k-points, spin-polarised, light settings) on 4 vCPUs (Intel Xeon), summing to 2.0 min.", "Our DFT code, r²SCAN+rVV10 single point, 7 runs (spin-polarised, light settings): from 7 s (18 atoms, 30 k-points) to 9 s (18 atoms, 72 k-points) on 16 vCPUs, summing to 55 s.", "Our DFT code, r²SCAN+rVV10 relaxation, 6 runs (spin-polarised): from 7 s (9 atoms, 32 k-points, 2 steps) to 20 s (9 atoms, 256 k-points, 2 steps) on 16 vCPUs (Intel Xeon), summing to 80 s.", "Our DFT code, r²SCAN+rVV10 single point with band energies, 4 runs (18 atoms, spin-polarised): from 7 s (18 k-points, bands at 11 k-points) to 33 s (128 k-points, bands at 34 k-points) on 16 vCPUs, summing to 77 s.", "Our DFT code, r²SCAN+rVV10+SOC single point with band energies (18 atoms, 18 k-points, bands at 11 k-points): 20 s on 16 vCPUs (Intel Xeon).", "Together these used 71 vCPU-minutes."]}}